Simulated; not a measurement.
{"formula": "La2MnNi3Ge4", "space_group": "P-4m2", "property": "magnetic moments under pressure", "method": {"name": "r²SCAN, from cells of slightly less and more volume with the shape and atoms relaxed, at 0 K", "program": "dft", "known_error": "In our tests of r²SCAN on three strongly magnetic metals, the net moment's fall with pressure was within 12% of the measured one in two of them, but three times too small in YFe₂, and in 29 crystals whose d ln m/d ln V was 1 or more, another meta-GGA found no magnetic order in half, and typically differed by a factor of two in the rest."}, "notes": ["The remaining notes are on the crystal's structure and ground state.", "r²SCAN can give a metal moments that are too large, or that the real one lacks, and can choose the wrong order."], "values": {"log_moment_slope_with_log_volume": 0.59, "hydrostatic_bulk_modulus_GPa": 108}, "structure": {"cell": {"a": 4.194, "c": 10.058}, "sites": [["La", "2g", 0, 0.5, 0.2574], ["Mn", "1a", 0, 0, 0], ["Ni", "1b", 0.5, 0.5, 0], ["Ni", "2g", 0, 0.5, 0.6169], ["Ge", "1c", 0.5, 0.5, 0.5], ["Ge", "1d", 0, 0, 0.5], ["Ge", "2g", 0, 0.5, 0.8615]], "relaxed_in": "r²SCAN", "starting_structure": "a calculated one from the Alexandria database"}, "ground_state": {"method": "r²SCAN", "program": "dft", "energy_above_hull_meV_per_atom": 21, "magnetic_order": "antiferromagnetic"}, "notes_on_the_results": {"notes": ["With 2% less and more volume (steps of 0.02 in ln V), and the shape and atoms relaxed, in the same magnetic order, the pressure changes by +2.25 and −2.06 GPa, which is a bulk modulus of 108 GPa. Each 1% of volume changes a by 0.34% and c by 0.32%.", "The integral of the spin density's size, which is 0.48 μB per atom, changes by −1.23% when squeezed and by +1.14% when stretched, so d ln m/d ln V is 0.59."]}, "run_times": {"this_property": ["r²SCAN relaxation in a fixed cell, 5 runs (20 atoms, 288 k-points, spin-polarised): from 60 s (2 steps) to 1.9 min (4 steps) on 16 vCPUs (AMD EPYC), summing to 7.7 min."]}}